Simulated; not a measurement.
{"formula": "CsReO4", "space_group": "Pnma", "property": "lattice thermal conductivity", "of": {"temperature_K": 300}, "method": {"name": "the phonons' Boltzmann equation with three-phonon, four-phonon and isotope scattering, and wave-like tunnelling between branches, on forces from r²SCAN", "program": "The DFT code, phono3py 4.13 and FourPhonon 1.3, with our own scripts for the force constants", "known_error": "In our tests near 300 K, some in PBEsol, crystals that were too anharmonic for this method or had imaginary modes came out at 0.3 to 4 times the measured value."}, "notes": ["The crystal is taken as perfectly ordered, and any mixing of its elements on one kind of site, as in a solid solution, would usually lower the conductivity, and greatly if their masses differ widely.", "An element's sites are numbered in the order in which the structure lists them.", "Wavevectors q are in the reciprocal axes of the conventional cell.", "The values leave out spin–orbit coupling.", "The remaining notes are on the crystal's structure and ground state.", "The gap in r²SCAN is typically 20 to 30% too narrow, by our tests."], "caution": "Some of these results are doubtful; see the notes after them.", "values": {"conductivity_W_per_m_K": null}, "structure": {"cell": {"a": 5.719, "b": 6.04, "c": 14.295}, "sites": [["Cs", "4c", 0.0267, 0.25, 0.1286], ["Re", "4c", 0.4543, 0.25, 0.882], ["O", "4c", 0.1266, 0.25, 0.5187], ["O", "4c", 0.1615, 0.25, 0.9136], ["O", "8d", 0.0134, 0.0163, 0.6836]], "relaxed_in": "r²SCAN", "starting_structure": "a calculated one from the Materials Project"}, "ground_state": {"method": "r²SCAN", "program": "dft", "energy_above_hull_meV_per_atom": 0, "magnetic_order": "none"}, "notes_on_the_results": {"notes": ["The conductivity isn't settled, since the calculation gives its phonons a mean width of 52.8% of their frequencies, counting none as over 100%, which is too wide for the method, whose limit is 8%. That width may be the method's error, since the crystal has stiff bonds, with phonons up to 1000 cm⁻¹, and where such bonds swing, as in a molecular ion, this method can overstate four-phonon scattering. Without four-phonon scattering, whose calculated rates are unsure once they are so high, the mean width would be 7.7%. The fitted force constants give no imaginary phonon.", "The solution itself came to 0.65 W/(m K), as a mean over directions. That and the figures below may be far off, and count as no values. In our tests, crystals that were too anharmonic mostly came out at 0.4 to 0.9 times their measured conductivities, but CuI at 4 times. The force constants were fitted to the forces in 58 randomly displaced supercells, with Born charges found by perturbation theory with r²SCAN.", "By direction, the solution came to 0.62 W/(m K) along a, 0.68 along b and 0.64 along c.", "The heat capacity is 1.55 MJ/(m³ K). In displacements as large as classical thermal motion's, the cubic forces are 15% of the harmonic ones. The strongest bonds set that figure, which says little of a loosely held atom. Over all the modes, most of which carry little heat, the phonons' widths are on average 52.8% of their frequencies, and would be 7.7% without four-phonon scattering. Four-phonon collisions make 76% of the scattering of those that carry the heat.", "Half of the heat is carried by phonons below 19 cm⁻¹, and nine tenths below 314, in a spectrum that reaches 1000 and whose widest gap runs from 350 to 912. Half is carried by free paths of over 1.0 nm, in modes that hold 0.70% of the heat capacity. Half is carried by phonons that are faster than 1.1 km/s, and half by those that live longer than 0.88 ps. These medians follow whichever modes still carry the heat, so more scattering can raise them.", "By frequency, in steps of 50 cm⁻¹ from zero, the shares of the heat are 81, 9, 0, 0, 0, 0 and 9%, with 2% above 350. By branch, counted from the lowest at each wavevector, the first 6 carry 18, 23, 16, 5, 7 and 1%, and the other 66 together 29%.", "These are the 8 modes with the largest shares of the heat on this mesh of 243 wavevectors, each with its number of equivalent wavevectors, its frequency, speed and lifetime, and their joint share: branch 3 at q = (0, 1/9, 0), ×2, 15 cm⁻¹, 2.3 km/s, 4.3 ps, 6.8%; branch 1 at q = (0, 0, 1/3), ×2, 8 cm⁻¹, 1.1 km/s, 11 ps, 5.2%; branch 3 at q = (1/9, 0, 0), ×2, 13 cm⁻¹, 2.0 km/s, 3.6 ps, 4.4%; branch 2 at q = (1/9, 1/9, 0), ×4, 11 cm⁻¹, 1.2 km/s, 4.2 ps, 3.3%; branch 2 at q = (0, 0, 1/3), ×2, 10 cm⁻¹, 1.2 km/s, 5.1 ps, 3.3%; branch 5 at q = (1/9, 0, 1/3), ×4, 22 cm⁻¹, 2.0 km/s, 1.2 ps, 3.0%; branch 2 at q = (1/9, 0, 0), ×2, 9 cm⁻¹, 1.4 km/s, 4.8 ps, 2.8%; branch 2 at q = (0, 1/9, 1/3), ×4, 14 cm⁻¹, 1.3 km/s, 2.5 ps, 2.8%. The modes nearest Γ also stand for the longer waves that the mesh misses, so their shares, and those of the lowest frequencies, depend on the mesh. The four-phonon rates are sampled at random, so the lifetime and share of a mode that is scattered mostly that way can be far off.", "It would be 34% higher without four-phonon scattering, the same with one isotope of each element, and the same by relaxation times. Tunnelling between modes gives 94% of it, or 0.61 W/(m K), which is left out of the shares of the heat above. In grains of 100 nm, whose walls scatter every phonon, it is 0.65 W/(m K), or 100% as much. That includes 0.61 W/(m K) of tunnelling, which was calculated again with the walls' scattering added to the modes' widths. Of the heat in those grains, tunnelling aside, half is carried below 19 cm⁻¹ and nine tenths below 316, and the lowest three branches carry 56%. With tunnelling, the conductivity within such a grain is 0.62 W/(m K) along a, 0.68 along b and 0.64 along c. Tunnelling isn't calculated again for the mean values without four-phonon scattering and with one isotope of each element, but is held at 0.61 W/(m K).", "By the fitted force constants, the lowest optical mode at Γ is 20 cm⁻¹, moving the atoms mostly along b, with 51% of its kinetic energy on Re, 33% on Cs and 16% on O (10% on O3); and the lowest mode of the waves that double the cell, at q = (0, 0, 1/2), is 12 cm⁻¹, moving the atoms mostly along b, with 50% of its kinetic energy on Re, 34% on Cs and 17% on O. Under 40 cm⁻¹ the fit can be off by tens of cm⁻¹, and can hide a weak instability. A mode can be low because its atoms are heavy, so these shares needn't show which atom is held most loosely.", "At 300 K its phonons are strongly damped. Heat then also shifts their frequencies, which is left out, and can change the value by a third or more. The widths and the four-phonon share may be too high, and the conductivity too low, since the crystal has stiff bonds, with phonons up to 1000 cm⁻¹, and where such bonds swing, as in a molecular ion, this method can overstate four-phonon scattering.", "In its harmonic spectrum, by frozen waves, a mode at Γ or on the zone's boundary is too soft, beside the calculation's noise, to be sure of its frequency or that it's real."]}, "run_times": {"this_property": ["Drawing of randomly displaced supercells: 2 s on 4 vCPUs (AMD EPYC).", "r²SCAN single point, 54 runs: from 7 s (72 atoms, 3 k-points) to 38 s (120 atoms, 6 k-points) on 16 vCPUs (AMD EPYC), summing to 13 min.", "r²SCAN single point, 8 runs (72 atoms, 2 k-points): 15 to 26 s each on 4 vCPUs (AMD EPYC), summing to 2.8 min.", "r²SCAN DFPT permittivity and Born charges with their ground state (24 atoms, 18 k-points, further k-points of its own for the field's response): 15 s on 16 vCPUs (AMD EPYC).", "phono3py and FourPhonon, phonon Boltzmann transport with three-phonon scattering and randomly sampled four-phonon processes, after a fit of force constants to given forces (24 atoms, 243 three-phonon q-points): 5.2 min on 16 vCPUs (AMD EPYC).", "Together these used 5.2 vCPU-hours."]}}